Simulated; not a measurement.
{"film": "amorphous In–Ga–Zn oxide (In:Ga:Zn = 1:2:1)", "defect": "one added H", "method": "Plane-wave PAW DFT in VASP 6.6.1, with the potentials In_d, Ga_d_GW, Zn, O and H, at 450 eV, in a periodic amorphous cell of about 72 metal atoms, made self-consistent at the one k-point (¼, ¼, ¼). Each run begins with a rough one in PBEsol, which in a charged cell gives a BRMIX warning, as it starts from neutral atoms. Every run is a single point at a structure that r²SCAN relaxed in our DFT code, in a cell that a learned potential had quenched. A defect's structure is a minimum from a search about one site. It needn't be the lowest there, nor its charge the stable one. The cell has one defect for about 100 O, and a uniform background cancels any charge. Its O are matched to the perfect film's by the least movement, which also names any vacant site, and a distance from the defect is from the nearest of that site and its H. r²SCAN and LAK are meta-GGAs, and HSE06 is a screened hybrid. A shift is a core electron's binding energy, as XPS sees it, less its element's mean in the perfect cell. An initial-state shift has no hole, and is that of the depth of r²SCAN's 1s level, for the metals too. A shift with the hole comes from the cost in total energy of taking an electron from one atom's O 1s, In 3d, Ga 2p or Zn 2p shell and out of the cell, while the valence electrons relax, without spin, and the atoms and the other core electrons are held. That cost less the 1s level's depth is set against its mean over eight O, or two atoms of that metal, drawn at random from the perfect cell, and the difference is added to the initial-state shift. A defect's cell is aligned with the perfect one on the levels of the half of the atoms that lie furthest from the defect. The atoms described are any hydroxyl's O, the nearest metal to any H on metal and, where electrons are trapped, the nearby metal or pair of metals whose spheres gain most s electrons in r²SCAN. Beside an H, those must also match the metals that hold the electrons in our DFT code. If that leaves no O or no metal, the most changed one is added, which is that within 4 Å whose 1s level the defect moves most, up or down. In, Ga and Zn count as bonded to O within 2.65, 2.35 and 2.5 Å, and to H within 2.45, 2.2 and 2.25, and H to O within 1.3.", "film's_making": "The film is modelled by 8 cubic, periodic and stoichiometric cells of 171 atoms, with no surface and no hydrogen of their own. A learned potential cooled each from a melt, at 10 K/ps from 1,900 to 700 K, at no pressure. r²SCAN relaxed the cells to zero pressure, though a cube keeps a shear stress of about 1 GPa, and aged them: it put a vacancy (neutral, and +2) or a proton at each O, or a hydride beside each metal atom, relaxed, undid that and relaxed again, and kept any form that was over 0.04 eV lower with no O–O or metal–metal bond. A wider search can still find lower ones. A sputtered or ALD film isn't made so, and its structure may differ.", "known_errors": "An initial-state shift can have the wrong sign beside a defect: in our first 450 or so defects, r²SCAN's hole added 0.4 to 1.0 eV at a hydroxyl, and took 0.3 to 1.0 eV from a metal with trapped electrons, 0.2 ± 0.1 from a hydride's metal and 0.1 ± 0.2 from an O beside a vacancy. Beside a charged defect that was alone, with no free carriers, the shifts would be roughly 0.2 eV higher for each positive charge and lower for each negative one, which can be 100% of them, and that isn't added. The few drawn atoms leave the zero of the shifts with a hole unsure by about 0.04 eV, or 8% of a shift of 0.5 eV. In five defects' cells, a cutoff of 600 eV or four k-points moved r²SCAN's shifts by at most 0.01 eV, or 2% of their mean size. Between gases, such shifts were within about 5% of those of PySCF with all electrons, though each metal had only two or three gases. No larger cell was tried, and no second code has repeated a film.", "lab_check": "Against hydroxyls' measured O 1s shifts in eight crystalline hydroxides and oxyhydroxides, r²SCAN's were 14% (0.16 eV) off on average, mostly too small, which passes our bar of 25%. LAK's and HSE06's were 12% off. In amorphous InGaZnO₄, ZnGa₂O₄ and ZnAl₂O₄, seven separations of O 1s from a metal's line, less the same in that metal's own oxide, were 92% (0.23 eV) off in r²SCAN, which misses that bar, though the sources themselves scatter by 0.1 to 0.3 eV. The shifts of metal–metal bonds in GaSe and InSe had the right sign and were 33% too small, but are too few for a test. No shift at a vacancy or a hydride was checked.", "series": "XPS shifts: added H atoms in amorphous In–Ga–Zn oxide (In:Ga:Zn = 1:2:1)", "cell": {"name": "cell 4, site 84", "atoms_with_no_defect": "In18 Ga36 Zn18 O99", "side_Å": 12.97, "film's_density_g/cm³": 5.66}, "charge": "−1", "hydrogen_is": "a hydroxyl", "atoms_within_4_Å_of_the_defect_or_described_below,_by_their_numbers_in_this_cell,_xyz_in_Å": "H 171: 0.00 0.00 0.00; O 103: -0.78 0.38 0.44; O 149: 0.39 -2.03 1.09; Ga 32: -0.57 -0.73 2.15; Zn 64: -2.07 -0.12 -1.10; O 137: -0.98 -1.65 -1.64; In 1: 0.02 2.44 0.99; O 112: 1.51 1.20 1.87; O 84: 1.23 0.07 -2.43; O 101: 1.05 2.39 -0.90; Ga 35: 0.78 -1.74 -2.11; Ga 34: 0.19 1.69 -2.46; Ga 20: 2.16 -2.23 0.67; O 168: -1.58 1.06 -2.57; O 142: -0.87 0.91 3.10; O 99: 2.18 -2.34 -1.14; O 135: -1.88 -2.02 2.37; Ga 48: 3.26 0.96 1.41; O 118: 3.32 -0.95 1.35; O 82: -3.80 -0.64 -0.51; O 164: -1.72 3.45 0.61; In 13: 0.88 -1.78 4.09", "about_this_form": ["In r²SCAN this form's highest filled level lies over the conduction edge or within 0.3 eV of it, so in a larger cell the band may take its electrons.", "Its H is bonded as at charge +1, and metals nearby trap the two further electrons. Except in Ga-rich films with no In, such forms nearly always lie over their site's form at +1 in HSE06, even with the Fermi level at the conduction edge."], "atoms": [{"line": "O 1s of atom 103", "is": "a hydroxyl's O", "neighbours_(and_how_many_O_each_metal_has)": "Ga at 2.05 Å (4 O), Zn at 2.07 Å (4 O), In at 2.28 Å (5 O); H at 0.970 Å", "from_the_defect_Å": 0.97, "in_the_perfect_film": "Ga at 1.79 Å (4 O), Zn at 1.95 Å (4 O), In at 2.15 Å (5 O)", "moved_from_there_Å": 0.4, "initial-state_shift_in_r²SCAN_eV": 1.28, "of_which_the_change_from_the_perfect_film_eV": 1.4, "shift_with_the_hole_eV": {"r²SCAN": 1.95, "LAK": 2.05, "HSE06": 1.96}}, {"line": "In 3d of atom 13", "is": "a metal with a share of the trapped electrons", "neighbours": "O at 2.17, 2.22, 2.35 and 2.37 Å; nearest metal Ga at 2.65 Å", "from_the_defect_Å": 4.55, "in_the_perfect_film": "O at 2.15, 2.15, 2.17, 2.18 and 2.18 Å; nearest metal Zn at 2.90 Å", "moved_from_there_Å": 0.2, "s_electrons_gained_in_r²SCAN": 0.27, "initial-state_shift_in_r²SCAN_eV": -0.02, "of_which_the_change_from_the_perfect_film_eV": -0.69, "shift_with_the_hole_eV": {"r²SCAN": -0.67, "LAK": -0.66, "HSE06": -0.77}}], "other_atoms_within_4_Å": {"columns": "the atom (and its neighbours), its distance from the defect in Å, its initial-state shift in r²SCAN, and the change in that from the perfect film, in eV", "rows": ["O 149 (InGa2, was In2Ga2) 2.34 -0.29 -0.97", "Ga 32 (4 O) 2.34 0.22 -0.11", "Zn 64 (4 O) 2.35 0.18 0.49", "O 137 (Ga2Zn) 2.52 -0.06 0.08", "In 1 (5 O) 2.64 0.36 0.25", "O 112 (InGa2) 2.69 -0.06 0.11", "O 84 (Ga3) 2.72 0.43 0.10", "O 101 (InGa2) 2.76 0.30 0.07", "Ga 35 (4 O) 2.84 -0.14 0.14", "Ga 34 (5 O, was 4 O) 2.99 0.49 0.11", "Ga 20 (4 O) 3.17 -0.20 -0.18", "O 168 (Ga2Zn) 3.20 0.24 0.10", "O 142 (Ga2Zn) 3.35 0.10 -0.03", "O 99 (Ga2) 3.40 -0.59 -0.05", "O 135 (InGa2) 3.64 -0.34 -0.52", "Ga 48 (4 O, was 5 O) 3.68 0.11 0.05", "O 118 (Ga2Zn, was InGa2Zn) 3.71 0.08 0.08", "O 82 (GaZn2) 3.89 0.18 0.23", "O 164 (In2Ga) 3.90 0.11 0.23"]}, "initial-state_shifts_in_r²SCAN_of_the_cell's_98_O_other_than_a_hydroxyl's": {"mean_change_from_the_perfect_film_of_the_12_within_4_Å_eV": -0.05, "greatest_eV": {"here": 0.79, "at_the_same_sites_in_the_perfect_film": 0.71}, "number_over_+0.8_eV": {"here": 0, "at_the_same_sites_in_the_perfect_film": 0}}, "rough_addition_to_the_shifts_beside_the_defect_if_it_were_alone,_with_no_background_or_free_carriers,_as_a_point_charge_in_the_film's_calculated_static_permittivity_eV": -0.21, "mean_seconds_for_one_hole_on_16_vCPUs,_with_the_last_two_starting_from_r²SCAN's_orbitals": {"the start in PBEsol": 362, "r²SCAN": 619, "LAK": 619, "HSE06": 3578}, "run_times": ["r²SCAN ground state, with core levels and field gradients, in VASP, 2 runs (171 to 172 atoms): 936 to 1,137 s each on 16 vCPUs (AMD EPYC).", "single points with a core hole in r²SCAN, then LAK, then HSE06, in VASP, 2 runs (172 atoms): 4,643 to 5,717 s each on 16 vCPUs (AMD EPYC).", "LAK ground state, with core levels and field gradients, in VASP (172 atoms): 1,169 s on 16 vCPUs (AMD EPYC).", "HSE06 ground state, with core levels and field gradients, in VASP (172 atoms): 4,745 s on 16 vCPUs (AMD EPYC)."]}